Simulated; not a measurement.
{"formula": "Sr2ZnS3", "space_group": "Pnma", "property": "doping limits", "method": {"name": "r²SCAN supercells of the charged native defects, at one k-point, corrected for their size, and set against HSE06's band edges", "program": "VASP 6.6.1, with our DFT code for the band edges and the permittivity, and pydefect 0.10.1 for the correction", "known_error": "Where two crystals' limits differed by 0.75 eV or more, the one with the lower value had reached the higher measured carrier density in 26 of 26 p-type pairs, mostly against three oxides, and 36 of 47 n-type ones, and in wide gaps the limits can be too hopeful by 0.7 eV or more."}, "notes": ["The limits are from vacancies of Sr, Zn and S; interstitial Sr, Zn and S; the antisites S on Sr, S on Zn, Sr on S and Zn on S. Net charges are in brackets, with any spin. With its electrons paired, each is taken at its usual charges, or, if it has none, at growing charges of both signs, up to one that is too great for it, and beyond 4 only as far as its ions' full charges lead. Unpaired electrons are tried where one of those states has a level for them. A listed state needn't be the defect's stable one anywhere in the gap, and at a high charge may include carriers that the host traps beside it. The supercell has 96 atoms, and its images lie 11.8 Å apart. There, at one mean-value k-point, away from Γ, VASP relaxed 99 defect structures with PBEsol, and then, with r²SCAN, each defect's best at each charge that it held. A relaxation stops, often at its first step in the second functional, once it is predicted to gain under 4 meV more in the first or 8 meV in the second, and that gain is counted. One that runs out of steps may have up to 50 meV left. The size correction (after Kumagai and Oba) uses a static permittivity of 11.5 to 12.2 by axis.", "A limit is the Fermi level at which the first of these native defects costs nothing, and says nothing of whether a dopant dissolves or is shallow.", "The remaining notes are on the crystal's structure and ground state.", "The gap in r²SCAN is typically 20 to 30% too narrow, by our tests."], "values": {"host_band_gap_eV": 3.38, "p_type_limit_above_valence_band_eV": -0.01, "n_type_limit_below_conduction_band_eV": 0.58, "growth_for_these_limits": "the best for each doping"}, "structure": {"cell": {"a": 8.481, "b": 4.072, "c": 16.438}, "sites": [["Sr", "4c", 0.0804, 0.25, 0.2149], ["Sr", "4c", 0.2424, 0.25, 0.9579], ["Zn", "4c", 0.128, 0.25, 0.6338], ["S", "4c", 0.0061, 0.25, 0.4006], ["S", "4c", 0.1812, 0.25, 0.7737], ["S", "4c", 0.3737, 0.25, 0.5719]], "relaxed_in": "r²SCAN", "starting_structure": "a calculated one from the Materials Project"}, "ground_state": {"method": "r²SCAN", "program": "our DFT code", "energy_above_hull_meV_per_atom": 36, "magnetic_order": "none"}, "notes_on_the_results": {"notes": ["Aligned by the mean electrostatic potential, HSE06's valence-band top lies 0.43 eV below r²SCAN's, and its conduction-band bottom 0.16 eV above r²SCAN's, whose gap is 2.79 eV with the supercell's settings. The chemical potentials are bounded by the crystal's competing phases, calculated in our DFT code with r²SCAN at 0 K. Any lower form of its own formula is ignored. These energies put the crystal 36 meV per atom above its competing phases of other formulas, so it is taken as level with them, which narrows the chemical potentials' range or fixes them.", "p-type limit: −0.01 eV, counted from the valence-band top into the gap, and so inside the band. Only with the Fermi level there would the S vacancy (2+) and S on Zn (2+) cost nothing. In a gap this wide, the error in that edge leaves it open whether p-type doping is hindered. This is with chemical potentials, counted from the elements at 0 K, of −4.90 eV for Sr, −1.94 eV for Zn and −0.03 eV for S, in equilibrium with solid SrS from the Materials Project and solid ZnS from the Materials Project.", "In that growth, with the Fermi level at the valence-band top, the formation energies, in the order in which the donors would pin it, are 0.01 eV for the S vacancy (2+), 0.01 eV for S on Zn (2+), 0.18 eV for interstitial Zn (2+), 0.72 eV for S on Zn (+, spin 1/2), 3.01 eV for Sr on S (4+), 0.79 eV for S on Sr (+, spin 1/2), 1.63 eV for S on Sr (2+), 1.85 eV for interstitial Sr (2+), 4.02 eV for Sr on S (3+, spin 1/2), 2.87 eV for Zn on S (2+), 1.78 eV for the S vacancy (+, spin 1/2), 2.02 eV for interstitial Zn (+, spin 1/2), 5.28 eV for Sr on S (2+), 4.85 eV for Zn on S (+, spin 1/2), 5.03 eV for interstitial Sr (+, spin 1/2) and 7.87 eV for Sr on S (+, spin 1/2). Where a defect costs more at a greater charge, by these energies it never takes that charge with the Fermi level in the gap. Around the S vacancy (2+), its nearest Zn (at first 2.32 Å away) moves about 0.6 Å outwards.", "n-type limit: 0.58 eV, counted from the conduction-band bottom into the gap. With the Fermi level there, the Zn vacancy (2−) costs nothing. This is with chemical potentials, counted from the elements at 0 K, of −2.96 eV for Sr, 0.00 eV for Zn and −1.96 eV for S, in equilibrium with elemental Zn, solid SrS from the Materials Project and solid ZnS from the Materials Project.", "In that growth, with the Fermi level at the conduction-band bottom, the formation energies, in the order in which the acceptors would pin it, are −1.16 eV for the Zn vacancy (2−), −0.85 eV for the Sr vacancy (2−), 1.72 eV for S on Sr (4−), 1.50 eV for Zn on S (3−, spin 1/2), 2.22 eV for Zn on S (4−), 2.27 eV for S on Sr (3−, spin 1/2), 1.74 eV for the S vacancy (2−), 1.90 eV for S on Sr (2−), 1.99 eV for Zn on S (2−), 2.15 eV for interstitial S (2−), 1.26 eV for the Zn vacancy (−, spin 1/2), 1.69 eV for the S vacancy (−, spin 1/2), 1.94 eV for Zn on S (−, spin 1/2), 2.20 eV for the Sr vacancy (−, spin 1/2), 3.08 eV for interstitial S (−, spin 1/2) and 3.89 eV for S on Sr (−, spin 1/2). Where a defect costs more at a greater charge, by these energies it never takes that charge with the Fermi level in the gap. Around the Zn vacancy (2−), its 4 nearest S (at first 2.32 to 2.40 Å away) move about 0.15 Å outwards.", "HSE06 often falls short in a gap this wide. DD-RSH-CAM, a hybrid whose exact exchange follows the crystal's screening in r²SCAN, puts the band edges 4.1 eV apart, by our DFT code and without spin–orbit coupling. With its edges in place of HSE06's, the same defects would give a p-type limit of 0.40 eV and an n-type limit of 0.86 eV. In our tests on four oxides and nitrides, published n-type limits lay within about 0.2 eV of DD-RSH-CAM's, and three p-type ones between the two hybrids'.", "S on Sr (4+), S on Sr (3+), S on Zn (4+), S on Zn (3+), Zn on S (4+) and Zn on S (3+) are left out, since each doesn't hold that charge here, and takes electrons from the valence band or from distant atoms. Sr on S (2−) and Sr on S (−) are left out, since each doesn't hold that charge here, and gives electrons to the conduction band or to distant atoms. Whether a defect holds a charge was tested only in PBEsol or r²SCAN, so a state that is left out might be held with the Fermi level between r²SCAN's band edge and HSE06's. The p-type limit lies beyond r²SCAN's own band edge, so such a state could pin the Fermi level sooner. A hole or an electron in a wide orbital that is made of a band's own states is taken to move with that band's edge from r²SCAN to HSE06. The formation energies above include that change, which is 0.16 eV for interstitial Sr (+, spin 1/2), 0.86 eV for S on Sr (2+) and 0.43 eV for the Sr vacancy (−, spin 1/2)."]}, "run_times": {"this_property": ["Our DFT code, r²SCAN single point (24 atoms, 16 k-points): 11 s on 4 vCPUs (AMD EPYC 9R45).", "Our DFT code, HSE06 single point (24 atoms, 24 k-points): 1.8 min on 32 vCPUs (AMD EPYC).", "Our DFT code, r²SCAN single point with band energies (24 atoms, 32 k-points, bands at 4 k-points): 33 s on 4 vCPUs (AMD EPYC).", "Our DFT code, r²SCAN DFPT Γ-point phonons, permittivity and Born charges with their ground state (24 atoms, 30 k-points, further k-points of its own for the field's response): 2.3 min on 16 vCPUs (AMD EPYC).", "pydefect, finite-size charge corrections, 132 runs: 2 to 4 s each on 4 vCPUs, summing to 5.5 min.", "Our DFT code, r²SCAN DFPT permittivity and Born charges with their ground state (24 atoms, 30 k-points, further k-points of its own for the field's response): 67 s on 16 vCPUs (AMD EPYC).", "Our DFT code, RPA@r²SCAN dielectric matrix at one q-point with its ground state (24 atoms, 2 k-points, 2,368 empty bands, 100 eV screening cutoff): 2.5 min on 16 vCPUs (AMD EPYC).", "Our DFT code, DD-RSH-CAM single point (24 atoms, 24 k-points): 1.7 min on 32 vCPUs (AMD EPYC).", "Its runs, timed or not, include those on the perfect crystal, and any on an element, but not those behind its hull of competing phases."]}}